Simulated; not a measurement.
{"formula": "NbRhP2", "space_group": "Pnma", "property": "optical response and colour of a metal", "method": {"name": "r²SCAN", "program": "dft", "known_error": "In our tests on 21 metals, its reflectance near 633 nm missed the measured one by 4 percentage points in the median, but by 19 to 28 in copper, TiN and AuAl₂, and in an earlier test by 38 in VN."}, "notes": ["The spectrum is that of independent particles, without local fields or spin–orbit coupling. The free electrons' damping isn't calculated, but taken as 0.1 eV. The transitions between bands are smeared by 0.1 eV, and their lifetimes, which would smooth peaks and dips, are left out.", "A reflectance is a flat surface's at normal incidence, and the colour is that of its mirror reflection in daylight. They and ε are means over polarisations. The film is free-standing and has that mean ε, and the sunlight is AM1.5G. The sphere is far smaller than the wavelength, and a value for a range is a mean over photon energy. The dip is the lowest clear local minimum from 390 to 750 nm, and its place is only rough.", "The lowest plasmon is taken as the first energy at which ε₁ rises through zero with an ε₂ under 2, or under 5 if that zero is sharp. The strongest peak of energy loss can lie far higher. Over 8 eV ε₁ often grazes zero, so the plasmon can be many eV wide, and another zero could have counted. Its energy hasn't been tested against measurement."], "structure": {"cell": {"a": 5.51, "b": 3.39, "c": 12.536}, "sites": [["Nb", "4c", 0.0038, 0.25, 0.1711], ["Rh", "4c", 0.0036, 0.25, 0.4094], ["P", "4c", 0.1555, 0.25, 0.6959], ["P", "4c", 0.1817, 0.25, 0.9645]], "relaxed_in": "r²SCAN", "starting_structure": "a calculated one from the Alexandria database"}, "values": {"unscreened_plasma_energy_of_free_electrons_eV": 3.44, "least_unscreened_plasma_energy_over_polarisations_eV": 2.73, "polarisation_of_plasmon_and_onset": "along b", "lowest_plasmon_eV": 21.19, "interband_onset_eV": null, "reflectance_percent": {"450 nm": 48, "550 nm": 45, "633 nm": 44, "650 nm": 45}, "permittivity_at_633_nm": {"ε1": 8.2, "ε2": 15}, "dip_in_reflectance": {"wavelength_nm": 600, "reflectance_percent": 43}, "interband_ε2": {"0.5 eV": 58, "0.75 eV": 40, "1 eV": 34, "1.25 eV": 23, "1.5 eV": 17, "2 eV": 15, "3 eV": 16, "5 eV": 14}, "colour_CIELAB": {"L*": 73, "a*": 0, "b*": -3, "C*": 3}, "sunlight_absorbed_by_an_opaque_piece_percent": 48, "daylight_through_a_10_nm_film_percent": 26, "width_of_hyperbolic_range_eV": 0.0, "absorption_of_a_small_sphere_in_water_um2_per_um3": {"400 to 700 nm": 11, "700 to 1350 nm": 5.8}, "mean_interband_ε2_from_800_to_2500_nm": 32}, "ground_state": {"method": "r²SCAN", "program": "dft", "energy_above_hull_meV_per_atom": 37, "magnetic_order": "none"}, "notes_on_the_results": {"notes": ["The free electrons' plasma energy is 3.44 eV (3.7 along a, 3.8 along b and 2.7 along c). The plasmon is given for light polarised along b, where the crystal conducts best. That polarisation's ε₁ first rises through zero at 1.80 eV, but with an ε₂ of 15 that is too damped to count as a plasmon. The lowest zero that is sharp, or has little loss, is the plasmon at 21.19 eV.", "Up to 8 eV, the mean ε₂ of the transitions between bands has a local peak of 19 at 2.6 eV. For light polarised along b, the ε₂ of the transitions between bands is already over 1 at 0.3 eV, the lowest energy that is looked at, so no onset is given. A clear window, in which it stays under 1 just above the plasmon, is looked for only where the plasmon lies under 5 eV.", "At 633 nm, depending on the polarisation, it reflects 43% along a, 44% along b and 45% along c, a contrast of 2 points.", "The absorption of a small sphere of it in water has no strong, clear peak between 0.5 and 5 eV, but rises to 32 μm² per μm³ by 5 eV. The sphere's plasmon needs ε₁ near −3.5 and a small ε₂.", "From 0.43 eV to 1.79 eV, ε₁ is negative for one polarisation and positive for another, and that is the widest of several such stretches. But to count as hyperbolic it has to be larger in size than ε₂ in both, and no such range is 0.05 eV wide. Within that stretch it comes nearest at 1.38 eV, where ε is 4.6 + 17i along a, −7.4 + 24i along b and 5.4 + 17i along c."]}, "run_times": {"this_property": ["r²SCAN single point with independent-particle optics (16 atoms, 264 k-points, 132-point k-mesh for the optics, 194 bands, k·p interpolation between the k-points): 2.7 min on 4 vCPUs (AMD EPYC)."]}}